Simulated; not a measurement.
{"formula": "BaCaTi2N4", "space_group": "P4mm", "property": "dielectric response", "method": {"name": "r²SCAN perturbation theory, at 0 K", "program": "dft", "known_error": "In our tests against measurements, in r²SCAN, electronic permittivities over 5, in transition metals' compounds, were typically 16% too high (12 crystals), and static ones over 40 were from 6 to 130% too high, the largest worst (8, mostly measured at room temperature)."}, "notes": ["In our tests on crystals that have gaps under 1.5 eV and no Pb or Bi, the electronic permittivity was up to 40% off.", "The indices and the reflectance, at normal incidence, hold well below the gap and above the vibrations, and the polarisability is by Clausius and Mossotti's relation. A single permittivity is a mean over directions, and the single index and the reflectance follow from the mean electronic permittivity. The principal indices are listed lowest first, and the birefringence is their spread.", "Tensors have x along a and y in the plane of a and b, and a Born tensor is that of the atom at its site's listed position, with a row for each direction of the field. An element's sites are numbered in the structure's order.", "The listed frequencies are harmonic, at Γ and transverse, with each degenerate set given once. Stability away from Γ wasn't calculated."], "caution": "Some of these results are doubtful; see the notes after them.", "structure": {"cell": {"a": 3.898, "c": 7.773}, "sites": [["Ba", "1a", 0, 0, 0], ["Ca", "1b", 0.5, 0.5, 0.3236], ["Ti", "1a", 0, 0, 0.5742], ["Ti", "1b", 0.5, 0.5, 0.744], ["N", "1a", 0, 0, 0.3398], ["N", "1b", 0.5, 0.5, 0.979], ["N", "2c", 0.5, 0, 0.6577]], "relaxed_in": "r²SCAN", "starting_structure": "a calculated one from the Open Quantum Materials Database"}, "values": {"static_permittivity": 51.9, "electronic_permittivity": 7.64, "ionic_permittivity": 44.2, "refractive_index": 2.76, "principal_refractive_indices": [2.633, 2.828, 2.828], "birefringence": 0.195, "reflectance_below_the_gap": 0.22, "electronic_polarisability_Å3_per_formula_unit": 19.4, "static_permittivity_tensor": [[64.9, 0, 0], [0, 64.9, 0], [0, 0, 25.8]], "electronic_permittivity_tensor": [[8.0, 0, 0], [0, 8.0, 0], [0, 0, 6.93]], "born_charges_e": [{"site": "Ba", "mean": 2.86, "tensor": [[2.72, 0, 0], [0, 2.72, 0], [0, 0, 3.16]]}, {"site": "Ca", "mean": 2.6, "tensor": [[2.44, 0, 0], [0, 2.44, 0], [0, 0, 2.92]]}, {"site": "Ti1", "mean": 4.44, "tensor": [[4.87, 0, 0], [0, 4.87, 0], [0, 0, 3.58]]}, {"site": "Ti2", "mean": 4.22, "tensor": [[4.9, 0, 0], [0, 4.9, 0], [0, 0, 2.85]]}, {"site": "N1", "mean": -3.03, "tensor": [[-1.97, 0, 0], [0, -1.97, 0], [0, 0, -5.15]]}, {"site": "N2", "mean": -3.16, "tensor": [[-2.68, 0, 0], [0, -2.68, 0], [0, 0, -4.12]]}, {"site": "N3", "mean": -3.97, "tensor": [[-5.28, 0, 0], [0, -5.01, 0], [0, 0, -1.62]]}], "infrared_active_frequencies_cm-1": [65, 116, 134, 169, 204, 300, 311, 365, 411, 542, 634, 689, 816], "permittivity_that_each_adds": [28.6, 0.3, 5.24, 0.0, 0.28, 0.16, 0.01, 0.1, 8.49, 0.05, 0.01, 0.91, 0.06], "other_optical_frequencies_cm-1": [314], "highest_polar_longitudinal_frequency_cm-1": 862}, "ground_state": {"method": "r²SCAN", "program": "dft", "energy_above_hull_meV_per_atom": 49, "magnetic_order": "none"}, "notes_on_the_results": {"notes": ["The least direct gap is only 1.17 eV in r²SCAN, whose gaps are usually too narrow, so the electronic permittivity and the figures that grow with it may be too large. In our tests r²SCAN's ε∞ was 7% above measurement in GaAs, but 29% in Cu₂O, whose band edge has d states.", "Of the 44.2 that the ions add to the mean permittivity, 28.6 comes from the vibration at 65 cm⁻¹ (kinetic energy 58% Ca, 29% N and 12% Ti), 8.49 from that at 411 cm⁻¹ (67% N and 33% Ti) and 5.24 from that at 134 cm⁻¹ (36% Ca, 28% N, 21% Ti and 14% Ba). The polar vibrations' mean frequency, weighted by what each adds and taken over inverse squares, is 79 cm⁻¹.", "The lowest optical vibration's kinetic energy is 58% Ca, 29% N and 12% Ti, and the highest one's 80% N and 20% Ti.", "In this method a strain lowers the structure's energy, so it is mechanically unstable, and these values are for it undistorted.", "The remaining notes are on the crystal's structure and ground state.", "At its size, the gap in r²SCAN is typically 20 to 40% too narrow, by our tests, and can be under half the real one."]}, "run_times": {"this_property": ["r²SCAN DFPT Γ-point phonons, permittivity and Born charges with their ground state (8 atoms, 192 k-points, further k-points of its own for the field's response): 41 s on 16 vCPUs (Intel Xeon).", "r²SCAN DFPT Γ-point phonons with their ground state (8 atoms, 810 k-points): 81 s on 16 vCPUs (Intel Xeon).", "Together these used 33 vCPU-minutes."]}}